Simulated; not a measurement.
{"formula": "Zn5Al2", "space_group": "P4/mbm", "property": "orbital make-up of the electronic states", "method": {"name": "r²SCAN, with Löwdin's projections of the states", "program": "our DFT code", "known_error": "In our tests on 61 crystals, our DFT code and VASP agreed within 0.05 eV on a centre and 1 point on a share nine times in ten, but another choice of orbitals often changes a share by 10 to 60% of itself, and typically moves a centre by 0.1 eV, or by 0.3 for an early metal's d and 0.7 for a metal's p."}, "notes": ["Our DFT code projects the states on free atoms' orbitals, made orthogonal by Löwdin's method, and our own script averages over energy, so counts and shares are approximate.", "A shell's centre is the mean energy of the middle 80% of its filled states, over all its element's atoms, and its marks are the means around their 10% and 90% points. Its count includes its share of the bonds, so a formally empty shell has one too.", "In our tests against measurement (in arXiv:1505.05245 and arXiv:2007.11150), r²SCAN put the d states of Zn and Cd 1.6 to 3.2 eV too high.", "Energies are from the Fermi level, and states are counted down to −17 eV. A shell may have gaps between its marks, so its centre is a mean and needn't be a level. Weight in a distant band can pull a mark far out, and the centre too.", "Densities of states are of both spins, and are converged to about 5%, except beside narrow peaks and in dips. Those at the Fermi level are averaged over about 0.1 eV, so beside a steep edge they take in its tail."], "caution": "Some of these results are doubtful; see the notes after them.", "values": {"filled_shells": {"Zn 3d": {"electrons_per_atom": 10.0, "centre_eV": -7.94, "lower_mark_eV": -8.5, "upper_mark_eV": -7.5}, "Al 3p": {"electrons_per_atom": 3.1, "centre_eV": -4.31, "lower_mark_eV": -8.6, "upper_mark_eV": -1.0}}, "states_at_the_fermi_level_per_eV_per_atom": 0.32, "mean_states_per_eV_per_atom_in_ranges_from_the_fermi_level": {"−1.5 to 0 eV": 0.28, "−0.3 to 0 eV": 0.27, "0 to 0.3 eV": 0.36, "0 to 1.5 eV": 0.32}, "shares_at_the_fermi_level_percent": {"Al 3p": 28, "Zn 3d": 2, "the rest": 70}, "states_at_the_fermi_level_per_eV_per_atom_of_its_element": {"Zn 3d": 0.011, "Al 3p": 0.31}}, "structure": {"cell": {"a": 8.543, "c": 3.043}, "sites": [["Zn", "2c", 0, 0.5, 0.5], ["Zn", "8j", 0.0599, 0.2036, 0.5], ["Al", "4g", 0.1804, 0.6804, 0]], "relaxed_in": "r²SCAN", "starting_structure": "a calculated one from the Alexandria database"}, "ground_state": {"method": "r²SCAN", "program": "our DFT code", "energy_above_hull_meV_per_atom": 83, "magnetic_order": "none"}, "notes_on_the_results": {"notes": ["Within 1.5 eV of the Fermi level the density of states, per eV and atom and averaged over about 0.1 eV, is highest (0.36) at +0.30 eV. Within 1.5 eV of the Fermi level it is lowest (0.22) at −0.85 eV.", "The rest of the states lies in shells that aren't named, such as most elements' outer s, or in no orbital, as between the atoms. At the Fermi level it is so large that the named shells are a poor description. Most metals' empty p shells aren't projected on, so their neighbours' counts and shares take in part of that weight."]}, "run_times": {"this_property": ["Our DFT code, r²SCAN single point with density of states (14 atoms, 192 k-points, 1,408-point k-mesh for the density of states): 24 s on 16 vCPUs (AMD EPYC)."]}}